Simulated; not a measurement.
{"formula": "BiRhO3", "space_group": "Pnma", "property": "dielectric response", "method": {"name": "r²SCAN perturbation theory, at 0 K", "program": "dft", "known_error": "In our tests of r²SCAN on salts of Pb or Bi, without spin–orbit coupling, the electronic permittivity was typically 26% too low where it was over 10 (6 crystals)."}, "notes": ["The indices and the reflectance, at normal incidence, hold well below the gap and above the vibrations, and the polarisability is by Clausius and Mossotti's relation. A single permittivity is a mean over directions, and the single index and the reflectance follow from the mean electronic permittivity. The principal indices are listed lowest first, and the birefringence is their spread.", "Tensors have x along a and y in the plane of a and b, and a Born tensor is that of the atom at its site's listed position, with a row for each direction of the field. An element's sites are numbered in the structure's order.", "The listed frequencies are harmonic, at Γ and transverse, with each degenerate set given once. Stability away from Γ wasn't calculated.", "The remaining notes are on the crystal's structure and ground state.", "A real form can lie above another if it is made at high pressure or temperature. DFT can also misrank two forms, as r²SCAN puts rutile above anatase, and hcp Co above bcc."], "caution": "Some of these results are doubtful; see the notes after them.", "values": {"static_permittivity": null, "electronic_permittivity": 12.0, "ionic_permittivity": null, "refractive_index": 3.46, "principal_refractive_indices": [3.358, 3.376, 3.637], "birefringence": 0.279, "reflectance_below_the_gap": 0.304, "electronic_polarisability_Å3_per_formula_unit": 11.4, "static_permittivity_tensor": null, "electronic_permittivity_tensor": [[13.2, 0, 0], [0, 11.4, 0], [0, 0, 11.3]], "born_charges_e": [{"site": "Bi", "mean": 5.05, "tensor": [[4.85, 0, 0.21], [0, 5.42, 0], [0.72, 0, 4.88]]}, {"site": "Rh", "mean": 2.1, "tensor": [[2.6, -0.91, -0.63], [-0.71, 1.88, -0.53], [0.6, 0.09, 1.84]]}, {"site": "O1", "mean": -2.18, "tensor": [[-1.95, 0, -1.08], [0, -2.53, 0], [-0.83, 0, -2.07]]}, {"site": "O2", "mean": -2.48, "tensor": [[-2.75, -0.38, 0.61], [0.11, -2.38, -0.57], [0.38, -0.5, -2.32]]}], "infrared_active_frequencies_cm-1": [27, 86, 97, 127, 130, 155, 190, 197, 214, 232, 243, 252, 267, 288, 342, 344, 448, 449, 452, 501, 507, 509, 536, 536, 536], "permittivity_that_each_adds": null, "other_optical_frequencies_cm-1": [58, 60, 76, 79, 110, 123, 128, 134, 174, 195, 212, 216, 227, 243, 260, 283, 321, 346, 389, 413, 436, 442, 447, 462, 490, 524, 524, 530, 532, 538, 579, 583], "highest_polar_longitudinal_frequency_cm-1": 578}, "structure": {"cell": {"a": 5.853, "b": 7.756, "c": 5.361}, "sites": [["Bi", "4c", 0.0632, 0.25, 0.4846], ["Rh", "4a", 0, 0, 0], ["O", "4c", 0.4589, 0.25, 0.618], ["O", "8d", 0.1865, 0.5428, 0.6723]], "relaxed_in": "r²SCAN", "starting_structure": "a calculated one from the Materials Project"}, "ground_state": {"method": "r²SCAN", "program": "dft", "energy_above_hull_meV_per_atom": 26, "magnetic_order": "none"}, "notes_on_the_results": {"notes": ["The least direct gap is only 0.90 eV in r²SCAN, whose gaps are usually too narrow, and spin–orbit coupling is left out, so the electronic permittivity and the figures that follow from it may be far off.", "The static permittivity is too unsure to count as a result. A polar vibration, at 27 cm⁻¹, is too near zero to tell whether the crystal would distort, since for such a vibration a real frequency under 28 cm⁻¹ can't be told from an imaginary one. As calculated, the static permittivity would be 30.8 along a, 726 along b and 28.5 along c, with a mean of 262. The polar vibrations' mean frequency, weighted by what each adds and taken over inverse squares, is only roughly 27 cm⁻¹.", "The lowest optical vibration's kinetic energy is 53% O, 31% Bi and 17% Rh, and the highest one's 100% O.", "The structure's symmetry forbids piezoelectricity.", "The remaining notes are on the crystal's structure and ground state.", "Another structure of this formula, one built by analogy with a form of CaRhO₃, in space group Cmcm, lies 25 meV per atom below the crystal.", "In our tests on compounds of Rh, Ir, Pd, Pt or Au with oxygen or a halogen, so narrow a gap in r²SCAN was typically 45 to 65% narrower than HSE06's, which may itself be too wide."]}, "run_times": {"this_property": ["r²SCAN DFPT Γ-point phonons, permittivity and Born charges with their ground state (20 atoms, 96 k-points, further k-points of its own for the field's response): 1.7 min on 16 vCPUs (AMD EPYC).", "r²SCAN DFPT Γ-point phonons with their ground state (20 atoms, 392 k-points): 3.8 min on 16 vCPUs (AMD EPYC).", "Together these used 87 vCPU-minutes."]}}